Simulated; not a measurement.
{"formula": "BaCuSnP", "space_group": "P4/nmm", "property": "plasma frequency and Fermi velocity", "method": {"name": "r²SCAN+rVV10", "program": "The DFT code and BoltzTraP2 26.3.1", "known_error": "In our tests on 28 metals, its plasma frequencies missed the measured ones by 13% in the median and were mostly too high, most of all in the magnets Fe and FeSn, at 1.7 and 2.6 times the measured."}, "notes": ["BoltzTraP2 interpolated the bands from 654 irreducible k-points. The sums over the Fermi surface are at 300 K, without spin–orbit coupling. The plasma frequency is Drude's, unscreened. All electrons are taken to have one mean free path λ, which isn't calculated. Correlations that make electrons heavier are left out."], "values": {"plasma_frequency_eV": 4.95, "rms_fermi_velocity_1e5_m_per_s": 6.1, "resistivity_times_mean_free_path_1e-16_ohm_m2": 15.3, "lowest_plasma_frequency_eV": 1.14, "highest_plasma_frequency_eV": 6.01, "resistivity_times_mean_free_path_along_best_axis_1e-16_ohm_m2": 10.6, "resistivity_times_mean_free_path_along_worst_axis_1e-16_ohm_m2": 130}, "structure": {"origin_choice": 2, "cell": {"a": 4.132, "c": 11.789}, "sites": [["Ba", "2c", 0.25, 0.25, 0.2254], ["Cu", "2a", 0.75, 0.25, 0], ["Sn", "2b", 0.75, 0.25, 0.5], ["P", "2c", 0.25, 0.25, 0.8985]], "relaxed_in": "r²SCAN+rVV10", "starting_structure": "a calculated one from the Alexandria database"}, "ground_state": {"method": "r²SCAN+rVV10", "program": "dft", "energy_above_hull_meV_per_atom": 83, "magnetic_order": "none"}, "notes_on_the_results": {"notes": ["The plasma frequency is 6.01 eV in the ab plane and 1.14 along c, with a root mean square of 4.95. On their own k-mesh, these sums have 0.63 states per eV and atom at the Fermi level.", "The resistivity times λ is 10.6 × 10⁻¹⁶ Ω m² in the ab plane and 130 along c, with a harmonic mean of 15.3."]}, "run_times": {"this_property": ["r²SCAN+rVV10 single point with band energies (8 atoms, 256 k-points, bands at 50 k-points): 12 s on 4 vCPUs (Intel Xeon).", "r²SCAN+rVV10 single point with band energies, 6 runs (8 atoms, 256 k-points): from 9 s (bands at 105 k-points) to 14 s (bands at 654 k-points) on 16 vCPUs (AMD EPYC), summing to 72 s.", "BoltzTraP2, band interpolation and Boltzmann transport, 4 runs (8 atoms, 5 bands): from 8 s (105 irreducible k-points) to 11 s (270 irreducible k-points) on 4 vCPUs (AMD EPYC), summing to 38 s.", "Together these used 23 vCPU-minutes."]}}